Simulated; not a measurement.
{"formula": "AgMnS2", "space_group": "Cm", "property": "plasma frequency and Fermi velocity", "method": {"name": "r²SCAN", "program": "The DFT code and BoltzTraP2 26.3.1", "known_error": "In our tests on 28 metals, its plasma frequencies missed the measured ones by 13% in the median and were mostly too high, most of all in the magnets Fe and FeSn, at 1.7 and 2.6 times the measured."}, "notes": ["BoltzTraP2 interpolated the bands from 429 irreducible k-points. The sums over the Fermi surface are at 300 K, without spin–orbit coupling. The plasma frequency is Drude's, unscreened. All electrons are taken to have one mean free path λ, which isn't calculated. Correlations that make electrons heavier are left out.", "These are the figures of the magnetic order that is given, and can change much with that order.", "The remaining notes are on the crystal's structure and ground state.", "Without a U, r²SCAN can turn an insulating sulfide or selenide with moments into a metal, as r²SCAN did GaV₄S₈ in our tests, though most such metals had no gap in HSE06 either.", "r²SCAN can give a metal moments that are too large, or that the real one lacks, and can choose the wrong order."], "caution": "The crystal's structure or ground state is in some doubt; see the notes after the results.", "values": {"plasma_frequency_eV": 2.1, "rms_fermi_velocity_1e5_m_per_s": 3.57, "resistivity_times_mean_free_path_1e-16_ohm_m2": 42.3, "lowest_plasma_frequency_eV": 1.5, "highest_plasma_frequency_eV": 2.55, "resistivity_times_mean_free_path_along_best_axis_1e-16_ohm_m2": 30.1, "resistivity_times_mean_free_path_along_worst_axis_1e-16_ohm_m2": 72.1}, "structure": {"cell": {"a": 6.054, "b": 3.626, "c": 6.821, "beta": 91.25}, "sites": [["Ag", "2a", 0, 0, 0], ["Mn", "2a", 0.2746, 0, 0.5355], ["S", "2a", 0.6003, 0, 0.7425], ["S", "2a", 0.9432, 0, 0.3487]], "relaxed_in": "r²SCAN", "starting_structure": "a calculated one from the Alexandria database"}, "ground_state": {"method": "r²SCAN", "program": "dft", "energy_above_hull_meV_per_atom": 26, "magnetic_order": "antiferromagnetic"}, "notes_on_the_results": {"notes": ["The plasma frequency is 2.55 eV along b, 2.12 at 23° from [10−1] and 1.50 at 16° from [101], with a root mean square of 2.10. On their own k-mesh, these sums have 0.25 states per eV and atom at the Fermi level.", "The resistivity times λ is 30.1 × 10⁻¹⁶ Ω m² along b, 42.0 at 18° from [10−1] and 72.1 at 11° from [101], with a harmonic mean of 42.3.", "The remaining notes are on the crystal's structure and ground state.", "The crystal's relaxation began in space group P3m1 with 4 atoms in the primitive cell, and didn't keep that symmetry.", "Against the structure on which the magnetic orders were first compared, the lowest one's relaxation strains the crystal by up to 2.5% and shifts atoms by up to 0.28 Å."]}, "run_times": {"this_property": ["r²SCAN single point with band energies, 3 runs (8 atoms, 1,800 k-points, spin-polarised): from 69 s (bands at 146 k-points) to 1.8 min (bands at 429 k-points) on 16 vCPUs (Intel Xeon), summing to 4.2 min.", "BoltzTraP2, band interpolation and Boltzmann transport, 2 runs (8 atoms, 6 bands): 4 s (146 irreducible k-points) and 5 s (429 irreducible k-points) on 4 vCPUs (AMD EPYC).", "Together these used 68 vCPU-minutes."]}}